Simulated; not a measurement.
{"formula": "Ag8In2Sn", "space_group": "C2/m", "property": "orbital make-up of the electronic states", "method": {"name": "r²SCAN, with Löwdin's projections of the states", "program": "our DFT code", "known_error": "In our tests on 61 crystals, our DFT code and VASP agreed within 0.05 eV on a centre and 1 point on a share nine times in ten, but another choice of orbitals often changes a share by 10 to 60% of itself, and typically moves a centre by 0.1 eV, or by 0.3 for an early metal's d and 0.7 for a metal's p."}, "notes": ["Our DFT code projects the states on free atoms' orbitals, made orthogonal by Löwdin's method, and our own script averages over energy, so counts and shares are approximate.", "A shell's centre is the mean energy of the middle 80% of its filled states, over all its element's atoms, and its marks are the means around their 10% and 90% points. Its count includes its share of the bonds, so a formally empty shell has one too.", "Energies are from the Fermi level, and states are counted down to −12 eV, or −17 for In 5s, In 5p, Sn 5s and Sn 5p. A shell may have gaps between its marks, so its centre is a mean and needn't be a level. Weight in a distant band can pull a mark far out, and the centre too.", "Densities of states are of both spins, and are converged to about 5%, except beside narrow peaks and in dips. Those at the Fermi level are averaged over about 0.1 eV, so beside a steep edge they take in its tail.", "The rest of the states lies in shells that aren't named, such as most elements' outer s, or in no orbital, as between the atoms. Most metals' empty p shells aren't projected on, so their neighbours' counts and shares take in part of that weight.", "These states are calculated without spin–orbit coupling, which would split In 5p and Sn 5p.", "The remaining notes are on the crystal's structure and ground state.", "r²SCAN puts grey tin, the reference for Sn, about 0.1 eV per atom too far below white tin, the metal (against the real difference in Mehl et al., arXiv:2010.07168). So a metal's formation energy can be about 0.1 eV too high for each Sn atom, as our fit to measured intermetallics also finds, with a wide scatter. That changes its energy above the hull only where elemental Sn is a competing phase."], "values": {"filled_shells": {"Ag 4d": {"electrons_per_atom": 9.8, "centre_eV": -5.15, "lower_mark_eV": -6.2, "upper_mark_eV": -4.0}, "In 5s": {"electrons_per_atom": 1.3, "centre_eV": -5.95, "lower_mark_eV": -8.6, "upper_mark_eV": -1.3}, "In 5p": {"electrons_per_atom": 2.5, "centre_eV": -3.45, "lower_mark_eV": -7.0, "upper_mark_eV": -0.6}, "Sn 5s": {"electrons_per_atom": 1.7, "centre_eV": -7.51, "lower_mark_eV": -9.6, "upper_mark_eV": -1.8}, "Sn 5p": {"electrons_per_atom": 3.2, "centre_eV": -3.35, "lower_mark_eV": -6.5, "upper_mark_eV": -0.5}}, "states_at_the_fermi_level_per_eV_per_atom": 0.26, "mean_states_per_eV_per_atom_in_ranges_from_the_fermi_level": {"−1.5 to 0 eV": 0.29, "−0.3 to 0 eV": 0.27, "0 to 0.3 eV": 0.27, "0 to 1.5 eV": 0.28}, "shares_at_the_fermi_level_percent": {"In 5p": 31, "Sn 5p": 20, "Ag 4d": 12, "In 5s": 6, "Sn 5s": 3, "the rest": 28}, "states_at_the_fermi_level_per_eV_per_atom_of_its_element": {"Ag 4d": 0.045, "In 5s": 0.092, "In 5p": 0.45, "Sn 5s": 0.077, "Sn 5p": 0.57}}, "structure": {"cell": {"a": 15.023, "b": 4.277, "c": 6.672, "beta": 106.3}, "sites": [["Ag", "4i", 0.0895, 0, 0.454], ["Ag", "4i", 0.1805, 0, 0.9115], ["Ag", "4i", 0.3606, 0, 0.8134], ["Ag", "4i", 0.4572, 0, 0.2752], ["In", "4i", 0.2787, 0, 0.3541], ["Sn", "2a", 0, 0, 0]], "relaxed_in": "r²SCAN", "starting_structure": "a calculated one from the Alexandria database"}, "ground_state": {"method": "r²SCAN", "program": "our DFT code", "energy_above_hull_meV_per_atom": 33, "magnetic_order": "none"}, "notes_on_the_results": {"notes": ["Within 1.5 eV of the Fermi level the density of states, per eV and atom and averaged over about 0.1 eV, is highest (0.31) at −1.35 eV. Within 1.5 eV of the Fermi level it is lowest (0.26) at +1.30 eV."]}, "run_times": {"this_property": ["Our DFT code, r²SCAN single point with density of states (11 atoms, 486 k-points, 2,560-point k-mesh for the density of states): 86 s on 16 vCPUs (AMD EPYC)."]}}